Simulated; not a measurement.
{"material": "amorphous Zr₅₀Ti₃₀Pb₂₀ oxide", "nominal_atomic_percent": {"O": 64.29, "Pb": 7.14, "Ti": 10.71, "Zr": 17.86}, "how_its_cells_were_made": "The learned potential PET-MAD-S 1.6 cooled 6 melts of about 101 atoms (starting temperature 3700 to 4400 K) at 80 to 96 K/ps, with its pressure corrected to DFT's, to 45% of their starting temperature, and then to 300 K in a few ps. VASP, in r²SCAN+rVV10 without spin, then relaxed each glass's atoms and volume at 0 K. Springs kept the hot anions from pairing. So fast a quench leaves more disorder than a real glass has, and the composition may really crystallise or unmix.", "cell": "Number 5 of 6. One cell's values scatter about the glass's.", "atoms_in_the_cell": {"O": 66, "Pb": 8, "Ti": 11, "Zr": 18}, "structure": {"method": "A learned potential's quench, last relaxed in r²SCAN+rVV10 by our DFT code.", "cubic_cell_side_angstrom": 11.261, "positions_angstrom": {"O": [[2.9, 5.32, 10.03], [10.84, 10.3, 3.78], [5.65, 6.77, 9.97], [8.6, 3.55, 5.96], [3.44, 5.96, 1.3], [3.42, 10.22, 9.61], [6.14, 9.06, 8.22], [1.06, 0.91, 2.8], [9.32, 4.54, 8.99], [5.98, 10.38, 10.95], [4.28, 0.23, 1.85], [4.68, 8.93, 4.4], [1.53, 10.55, 0.46], [11.08, 3.92, 5.27], [1.67, 9.88, 5.7], [0.6, 5.27, 8.31], [3.03, 2.43, 9.61], [3.75, 2.98, 2.37], [8.66, 10.91, 6.05], [1.48, 4.62, 1.86], [1.09, 3.75, 10.71], [5.65, 4.54, 8.83], [10.32, 11.09, 1.13], [4.97, 4.33, 0.31], [2.23, 7.24, 3.8], [10.17, 10.8, 8.21], [0.9, 8.02, 7.98], [8.74, 1.57, 4.3], [5.67, 1.62, 9.93], [7.14, 5.74, 0.58], [5.72, 6.34, 2.61], [10.05, 3.02, 0.03], [2.18, 1.81, 0.73], [0.12, 8.33, 1.62], [10.65, 8.76, 10.29], [0.77, 2.8, 7.79], [0.36, 0.99, 5.91], [8.28, 6.35, 4.65], [7.18, 0.39, 8.03], [10.66, 3.01, 2.37], [2.06, 9.89, 3.16], [0.18, 0.99, 10.14], [3.88, 1.74, 6.9], [9.32, 8.17, 7.68], [4.74, 8.14, 0.62], [4.19, 10.23, 6.78], [7.55, 5.93, 7.48], [1.59, 0.03, 8.23], [6.37, 2.75, 7.11], [7.89, 4.14, 2.99], [5.07, 6.46, 6.71], [6.11, 0.75, 5.27], [3.05, 0.84, 4.45], [11.26, 6.31, 10.88], [8.23, 8.06, 1.85], [3.08, 7.99, 6.25], [9.56, 2.11, 7.97], [8.2, 9.93, 9.74], [3.61, 7.91, 8.74], [7.32, 8.5, 6.03], [9.69, 5.88, 1.76], [8.5, 1.07, 10.49], [7.52, 3.55, 10.41], [8.81, 6.92, 10.08], [3.22, 4.31, 7.67], [10.16, 6.1, 6.79]], "Pb": [[3.56, 5.47, 3.45], [6.43, 4.65, 5.81], [1.23, 6.46, 6.17], [2.03, 2.88, 5.73], [6.46, 2.92, 1.13], [2.02, 7.5, 0.14], [8.6, 10.59, 3.86], [5.68, 9.71, 2.02]], "Ti": [[3.06, 1.29, 2.47], [8.5, 6.96, 6.39], [1.0, 11.13, 4.53], [2.84, 8.76, 4.48], [6.95, 0.28, 9.87], [5.3, 6.25, 0.75], [0.01, 0.92, 7.76], [0.61, 10.01, 1.97], [4.41, 0.48, 5.74], [1.8, 4.02, 9.02], [9.06, 2.82, 9.82]], "Zr": [[7.4, 5.48, 9.71], [0.09, 1.58, 1.05], [2.28, 0.53, 10.2], [5.27, 8.43, 6.38], [8.1, 9.77, 7.63], [4.24, 5.95, 8.52], [5.04, 8.89, 9.95], [9.69, 7.6, 0.59], [10.3, 4.0, 7.16], [7.77, 6.19, 2.66], [4.85, 2.72, 8.48], [10.59, 6.99, 8.87], [2.94, 3.92, 0.57], [11.06, 4.66, 0.9], [7.8, 1.54, 6.32], [9.99, 10.64, 10.26], [2.42, 9.39, 7.74], [9.47, 3.35, 3.98]]}}, "density": {"method": "The volume that VASP's r²SCAN+rVV10 gave after the learned potential's quench.", "known_error": "It was 4% from the measured density (root mean square) in 45 oxide glasses and dense films.", "g_per_cm3": 5.68}, "thermal_conductivity": {"method": "Calculated by the harmonic theory of Allen and Feldman, in r²SCAN+rVV10 without spin, by our plane-wave PAW DFT code. That relaxed the cell's atoms again at its volume, to 0.003 eV/Å, and found its force constants by perturbation theory, at 500 eV and Γ. They were interpolated to 4×4×4 wavevectors, with the long-ranged forces of the Born charges. A mode's diffusivity sums its couplings to the others by the heat flux, and we gave that sum's delta function a Gaussian's standard deviation of 1 meV, which is four spacings of the lower half of the modes. The modes have Bose–Einstein statistics, and the structure is frozen at every temperature. Anharmonicity, the long free paths of sound waves, any electrons' heat and a film's interfaces are left out.", "known_error": "It usually reads low, and it failed its check on films. For about 55 bulk oxide glasses at room temperature, it gave a median 0.8 of the measured value, and 0.65 to 1.1 for eight in ten. About a quarter of those were measured as diffusivities, which we multiplied by our own heat capacities. For 19 oxide and nitride films the median was 0.8 too, but that range was 0.5 to 1.6, and it predicted the changes between one laboratory's films no better than assuming none. In–Zn and In–Ga–Zn oxides read 0.45 to 0.75, and no oxide of Hf or Zr could be checked. Other temperatures are nearly unchecked, and the cold values can be much lower still, as Si₃N₄'s was at 100 K.", "at_300_k_w_per_m_k": 0.769, "along_x_y_and_z_at_300_k_w_per_m_k": [0.776, 0.805, 0.727], "by_temperature_w_per_m_k": {"100 K": 0.352, "150 K": 0.511, "200 K": 0.628, "250 K": 0.71, "300 K": 0.769, "400 K": 0.842, "500 K": 0.883, "600 K": 0.907}}, "dielectric_response": {"method": "Perturbation theory in r²SCAN+rVV10 by our DFT code, on a shifted 2×2×2 mesh, with the ions' part from the harmonic modes at Γ. One soft mode can dominate that part in a cell.", "known_error": "These weren't themselves checked against measurements. In 356 oxide cells both constants were a median 2% above those of a method in VASP, whose static constant erred by about 25% against measured oxides. That one was 1.6 to 1.8 times too high for five of nine films with much La or Zr, and only 0.4 to 0.6 of the four highest measured constants, those of Nb₂O₅, SrTa₂O₆, LaLuO₃ and a bismuth borate.", "electronic_dielectric_constant": 4.83, "static_dielectric_constant": 27.1, "mean_born_charges_e": {"O": -2.6, "Pb": 3.22, "Ti": 4.72, "Zr": 5.22}}, "run_times": ["r²SCAN+rVV10 relaxation, perturbation theory with a field and Allen–Feldman sums in our DFT code (103 atoms): 703 s on 16 vCPUs (AMD EPYC)."]}